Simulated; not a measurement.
{"formula": "Li2Mg3Au2Cd", "space_group": "P-4m2", "property": "optical response and colour of a metal", "method": {"name": "r²SCAN", "program": "dft", "known_error": "In our tests on 21 metals, its reflectance near 633 nm missed the measured one by 4 percentage points in the median, but by 19 to 28 in copper, TiN and AuAl₂, and in an earlier test by 38 in VN."}, "notes": ["The spectrum is that of independent particles, without local fields or spin–orbit coupling. The free electrons' damping isn't calculated, but taken as 0.1 eV. The transitions between bands are smeared by 0.1 eV, and their lifetimes, which would smooth peaks and dips, are left out.", "A reflectance is a flat surface's at normal incidence, and the colour is that of its mirror reflection in daylight. They and ε are means over polarisations. The film is free-standing and has that mean ε, and the sunlight is AM1.5G. The sphere is far smaller than the wavelength, and a value for a range is a mean over photon energy. The dip is the lowest clear local minimum from 390 to 750 nm, and its place is only rough.", "r²SCAN puts the filled d bands of Au too high, so any transitions from them begin too low, in a true metal by some tenths of an eV.", "The lowest plasmon is taken as the first energy at which ε₁ rises through zero with an ε₂ under 2, or under 5 if that zero is sharp. The strongest peak of energy loss can lie far higher."], "values": {"unscreened_plasma_energy_of_free_electrons_eV": 7.18, "least_unscreened_plasma_energy_over_polarisations_eV": 6.93, "polarisation_of_plasmon_and_onset": "none, as they are those of the mean ε", "lowest_plasmon_eV": 2.66, "interband_onset_eV": null, "width_of_clear_window_above_plasmon_eV": 0.0, "reflectance_percent": {"450 nm": 18, "550 nm": 81, "633 nm": 88, "650 nm": 88}, "permittivity_at_633_nm": {"ε1": -13, "ε2": 3.7}, "dip_in_reflectance": {"wavelength_nm": 460, "reflectance_percent": 17}, "interband_ε2": {"0.5 eV": 58, "0.75 eV": 32, "1 eV": 23, "1.25 eV": 12, "1.5 eV": 6.2, "2 eV": 2.8, "3 eV": 9.9, "5 eV": 3.8}, "plasmonic_quality_−ε1/ε2_at_633_nm": 3.7, "colour_CIELAB": {"L*": 91, "a*": -10, "b*": 51, "C*": 52}, "sunlight_absorbed_by_an_opaque_piece_percent": 21, "daylight_through_a_10_nm_film_percent": 62, "width_of_hyperbolic_range_eV": 0.0, "absorption_of_a_small_sphere_in_water_um2_per_um3": {"400 to 700 nm": 33, "700 to 1350 nm": 1.6}, "mean_interband_ε2_from_800_to_2500_nm": 24}, "structure": {"cell": {"a": 4.621, "c": 6.55}, "sites": [["Li", "2g", 0, 0.5, 0.2551], ["Mg", "1a", 0, 0, 0], ["Mg", "1b", 0.5, 0.5, 0], ["Mg", "1c", 0.5, 0.5, 0.5], ["Au", "2g", 0, 0.5, 0.7597], ["Cd", "1d", 0, 0, 0.5]], "relaxed_in": "r²SCAN", "starting_structure": "a calculated one from the Open Quantum Materials Database"}, "ground_state": {"method": "r²SCAN", "program": "dft", "energy_above_hull_meV_per_atom": 0, "magnetic_order": "none"}, "notes_on_the_results": {"notes": ["The free electrons' plasma energy is 7.18 eV (7.3 across c and 6.9 along c). With the transitions between bands, the lowest plasmon lies at 2.66 eV, where the mean ε₁ rises through zero and ε₂, with the free electrons' part, is 2.4. With such a loss a zero counts only if its width is under a fifth of its energy, and this one's width is 0.20 eV, which depends on the assumed damping. By axis, the lowest plasmons are: 2.67 eV across c and 2.65 eV along c.", "Up to 8 eV, the mean ε₂ of the transitions between bands has a local peak of 14 at 3.3 eV. It is already over 1 at 0.3 eV, the lowest energy that is looked at, so no onset is given. It is over 1 at the plasmon, so no clear window, in which it would stay under 1, opens there.", "Between 0.5 and 5 eV, a small sphere of it in water absorbs with its most prominent peak at 2.50 eV, where its cross-section for each volume is 120 μm² per μm³ and ε is −3.3 + 2.0i. The sphere's plasmon needs ε₁ near −3.5 and a small ε₂."]}, "run_times": {"this_property": ["r²SCAN single point with independent-particle optics (8 atoms, 490 k-points, 245-point k-mesh for the optics, 91 bands, k·p interpolation between the k-points): 58 s on 4 vCPUs (Intel Xeon)."]}}